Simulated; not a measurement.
{"series": "Capture at the (+2/+1) level of Y_Zr in Hf₀.₅Zr₀.₅O₂ in hafnia's polar orthorhombic form, with Hf and Zr in alternate (001) planes, alone and with a neighbouring defect", "what_changes": "the neighbour", "about": "These values are gathered from the members' own records, and the series may have further members that aren't given here. A pair of members is compared in the methods that have both. The methods disagree on it if two put it in opposite orders, each by more than any stated margin, and it's otherwise too close to tell if one is within that margin. Signs are counted likewise. A percentage is null where the mean size is within the margin. Agreement between methods doesn't show that they're right.", "quantities": [{"quantity": "the level above the valence band, in eV", "methods_and_checks": ["DFT, in supercells of 120 to 224 sites, with the screened hybrid HSE06, r²SCAN with 1/ε∞ of exact exchange (DD-r²SCAN), the middle-range hybrid HISS and plain r²SCAN. Each has its own band edges and its own curves, along the line between the two charges' minima. A small v is a vacancy. HSE06's levels passed their lab check, missing 55 measured ones, mostly in Si, Ge and GaN, by 0.13 eV on average (10% of the gap), while HISS's and r²SCAN's failed it. HSE06's differences within a host missed by 0.14 eV, nearly their own mean size, its only three in oxides were about 0.4 eV too shallow, and no gate oxide or silicon nitride was checked."], "members": [{"member": "Y_Zr–v_O", "note": "It lies on site 1 of O's 4 kinds (1 Hf and 2 Zr at a mean 2.11 Å in the crystal). Its own record has further notes. It's outside the gap in r²SCAN.", "HSE06": 0.44, "DD-r²SCAN": 0.79, "HISS": 0.87, "r²SCAN": -0.15}, {"member": "C_O–Y_Zr", "note": "It lies on site 4 of O's 4 kinds (2 Hf and 2 Zr at a mean 2.19 Å in the crystal). Its own record has further notes. In C_O–Y_Zr(+2), C has left its site. In C_O–Y_Zr(+1), C has left its site.", "HSE06": 3.04, "DD-r²SCAN": 3.46, "HISS": 3.68, "r²SCAN": 2.26}, {"member": "N_O–Y_Zr", "note": "It lies on site 2 of O's 4 kinds (2 Hf and 1 Zr at a mean 2.11 Å in the crystal). Its own record has further notes. In N_O–Y_Zr(+2), N has left its site.", "HSE06": 1.81, "DD-r²SCAN": 1.97, "HISS": 2.28, "r²SCAN": 0.88}, {"member": "Sc_Hf–Y_Zr", "note": "Its own record has further notes. It's outside the gap in r²SCAN.", "HSE06": 0.43, "DD-r²SCAN": 0.82, "HISS": 0.93, "r²SCAN": -0.16}, {"member": "Ga_Hf–Y_Zr", "note": "Its own record has further notes. It's outside the gap in r²SCAN. The search for starts, in HSE06 or r²SCAN, met a state well under its own lowest Ga_Hf–Y_Zr(+2), at this charge or another, in which the host had rearranged further or another defect had formed. That state wasn't taken as a start. The search for starts, in HSE06 or r²SCAN, met a state well under its own lowest Ga_Hf–Y_Zr(+1), at this charge or another, in which the host had rearranged further or another defect had formed. That state wasn't taken as a start.", "DD-r²SCAN": 0.78, "HISS": 0.88, "r²SCAN": -0.22}, {"member": "Y_Hf–Y_Zr", "note": "+1 is never the stable charge. Its own record has further notes. It's outside the gap in r²SCAN. The search for starts, in HSE06 or r²SCAN, met a state well under its own lowest Y_Hf–Y_Zr(+2), at this charge or another, in which the host had rearranged further or another defect had formed. That state wasn't taken as a start. The search for starts, in HSE06 or r²SCAN, met a state well under its own lowest Y_Hf–Y_Zr(+1), at this charge or another, in which the host had rearranged further or another defect had formed. That state wasn't taken as a start.", "HSE06": 0.44, "DD-r²SCAN": 0.86, "r²SCAN": -0.09}, {"member": "La_Hf–Y_Zr", "note": "Its own record has further notes. It's outside the gap in r²SCAN. The search for starts, in HSE06 or r²SCAN, met a state well under its own lowest La_Hf–Y_Zr(+2), at this charge or another, in which the host had rearranged further or another defect had formed. That state wasn't taken as a start. The search for starts, in HSE06 or r²SCAN, met a state well under its own lowest La_Hf–Y_Zr(+1), at this charge or another, in which the host had rearranged further or another defect had formed. That state wasn't taken as a start.", "HSE06": 0.5, "DD-r²SCAN": 0.88, "HISS": 0.96, "r²SCAN": -0.07}, {"member": "La_Zr–Y_Zr", "note": "Its own record has further notes. It's outside the gap in r²SCAN.", "HSE06": 0.47, "DD-r²SCAN": 0.82, "HISS": 0.88}]}, {"quantity": "the mean of the two charges' relaxation energies, in eV", "methods_and_checks": ["DFT, in supercells of 120 to 224 sites, with the screened hybrid HSE06, r²SCAN with 1/ε∞ of exact exchange (DD-r²SCAN), the middle-range hybrid HISS and plain r²SCAN. Each has its own band edges and its own curves, along the line between the two charges' minima. A small v is a vacancy. These missed their lab check: 20 in HSE06, mostly in GaN, were too large by 0.17 eV on average (53% of their mean), as an offset and not a factor, though changes within a host were good to 28%."], "members": [{"member": "Y_Zr–v_O", "note": "It lies on site 1 of O's 4 kinds (1 Hf and 2 Zr at a mean 2.11 Å in the crystal). Its own record has further notes. HSE06's, DD-r²SCAN's, HISS's and r²SCAN's rest on an extended curve.", "HSE06": 1.26, "DD-r²SCAN": 1.29, "HISS": 1.41}, {"member": "C_O–Y_Zr", "note": "It lies on site 4 of O's 4 kinds (2 Hf and 2 Zr at a mean 2.19 Å in the crystal). Its own record has further notes. In C_O–Y_Zr(+2), C has left its site. In C_O–Y_Zr(+1), C has left its site.", "DD-r²SCAN": 1.16, "HISS": 1.22, "r²SCAN": 1.06}, {"member": "N_O–Y_Zr", "note": "It lies on site 2 of O's 4 kinds (2 Hf and 1 Zr at a mean 2.11 Å in the crystal). Its own record has further notes. In N_O–Y_Zr(+2), N has left its site. HSE06's and r²SCAN's rest on an extended curve.", "HSE06": 3.18, "DD-r²SCAN": 3.14, "HISS": 3.37, "r²SCAN": 2.74}, {"member": "Sc_Hf–Y_Zr", "note": "Its own record has further notes. HSE06's, DD-r²SCAN's and r²SCAN's rest on an extended curve.", "HSE06": 1.18, "DD-r²SCAN": 1.27, "HISS": 1.39}, {"member": "Ga_Hf–Y_Zr", "note": "Its own record has further notes. HSE06's, DD-r²SCAN's, HISS's and r²SCAN's rest on an extended curve.", "HSE06": 1.18, "HISS": 1.39}, {"member": "Y_Hf–Y_Zr", "note": "+1 is never the stable charge. Its own record has further notes. HSE06's, DD-r²SCAN's and r²SCAN's rest on an extended curve.", "HSE06": 1.12, "HISS": 1.38, "r²SCAN": 0.63}, {"member": "La_Hf–Y_Zr", "note": "Its own record has further notes. HSE06's, DD-r²SCAN's and r²SCAN's rest on an extended curve.", "HSE06": 1.16, "DD-r²SCAN": 1.26, "HISS": 1.37, "r²SCAN": 0.74}, {"member": "La_Zr–Y_Zr", "note": "Its own record has further notes. HSE06's, DD-r²SCAN's and r²SCAN's rest on an extended curve.", "HSE06": 1.28, "DD-r²SCAN": 1.34, "HISS": 1.46}]}, {"quantity": "the classical barrier to capturing an electron, in eV, where the level is in the gap and the curves give one under 2.5", "methods_and_checks": ["DFT, in supercells of 120 to 224 sites, with the screened hybrid HSE06, r²SCAN with 1/ε∞ of exact exchange (DD-r²SCAN), the middle-range hybrid HISS and plain r²SCAN. Each has its own band edges and its own curves, along the line between the two charges' minima. A small v is a vacancy. These missed their lab check: half of 16 in HSE06 were 0.12 to 2.3 eV where the measured activation energy is under 0.09, so a high one doesn't show that the real capture is slow."], "members": [{"member": "Y_Zr–v_O", "note": "It lies on site 1 of O's 4 kinds (1 Hf and 2 Zr at a mean 2.11 Å in the crystal). Its own record has further notes."}, {"member": "C_O–Y_Zr", "note": "It lies on site 4 of O's 4 kinds (2 Hf and 2 Zr at a mean 2.19 Å in the crystal). Its own record has further notes. In C_O–Y_Zr(+2), C has left its site. In C_O–Y_Zr(+1), C has left its site."}, {"member": "N_O–Y_Zr", "note": "It lies on site 2 of O's 4 kinds (2 Hf and 1 Zr at a mean 2.11 Å in the crystal). Its own record has further notes. In N_O–Y_Zr(+2), N has left its site. HSE06's, HISS's and r²SCAN's rest on an extended curve.", "HSE06": 0.01, "HISS": 0.02, "r²SCAN": 0.01}, {"member": "Sc_Hf–Y_Zr", "note": "Its own record has further notes. HSE06's is over 2.5."}, {"member": "Ga_Hf–Y_Zr", "note": "Its own record has further notes. HSE06's is over 2.5."}, {"member": "Y_Hf–Y_Zr", "note": "+1 is never the stable charge. Its own record has further notes. HSE06's is over 2.5."}, {"member": "La_Hf–Y_Zr", "note": "Its own record has further notes. HSE06's is over 2.5."}, {"member": "La_Zr–Y_Zr", "note": "Its own record has further notes. HSE06's, DD-r²SCAN's and HISS's rest on an extended curve."}]}, {"quantity": "the classical barrier to capturing a hole, in eV, where the level is in the gap and the curves give one under 2.5", "methods_and_checks": ["DFT, in supercells of 120 to 224 sites, with the screened hybrid HSE06, r²SCAN with 1/ε∞ of exact exchange (DD-r²SCAN), the middle-range hybrid HISS and plain r²SCAN. Each has its own band edges and its own curves, along the line between the two charges' minima. A small v is a vacancy. These missed their lab check: half of 16 in HSE06 were 0.12 to 2.3 eV where the measured activation energy is under 0.09, so a high one doesn't show that the real capture is slow."], "members": [{"member": "Y_Zr–v_O", "note": "It lies on site 1 of O's 4 kinds (1 Hf and 2 Zr at a mean 2.11 Å in the crystal). Its own record has further notes. DD-r²SCAN's and HISS's rest on an extended curve.", "DD-r²SCAN": 0.04, "HISS": 0.05}, {"member": "C_O–Y_Zr", "note": "It lies on site 4 of O's 4 kinds (2 Hf and 2 Zr at a mean 2.19 Å in the crystal). Its own record has further notes. In C_O–Y_Zr(+2), C has left its site. In C_O–Y_Zr(+1), C has left its site."}, {"member": "N_O–Y_Zr", "note": "It lies on site 2 of O's 4 kinds (2 Hf and 1 Zr at a mean 2.11 Å in the crystal). Its own record has further notes. In N_O–Y_Zr(+2), N has left its site.", "DD-r²SCAN": 0.07, "HISS": 0.07}, {"member": "Sc_Hf–Y_Zr", "note": "Its own record has further notes. DD-r²SCAN's rests on an extended curve.", "DD-r²SCAN": 0.03, "HISS": 0.04}, {"member": "Ga_Hf–Y_Zr", "note": "Its own record has further notes. HSE06's, DD-r²SCAN's and HISS's rest on an extended curve.", "DD-r²SCAN": 0.03, "HISS": 0.04}, {"member": "Y_Hf–Y_Zr", "note": "+1 is never the stable charge. Its own record has further notes. DD-r²SCAN's rests on an extended curve.", "HSE06": 0.09, "DD-r²SCAN": 0.02, "HISS": 0.03}, {"member": "La_Hf–Y_Zr", "note": "Its own record has further notes. HSE06's and DD-r²SCAN's rest on an extended curve.", "HSE06": 0.08, "DD-r²SCAN": 0.02, "HISS": 0.03}, {"member": "La_Zr–Y_Zr", "note": "Its own record has further notes. DD-r²SCAN's rests on an extended curve.", "DD-r²SCAN": 0.03, "HISS": 0.04}]}]}